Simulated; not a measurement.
{"material": "amorphous Ge₂Sb₂Se₅", "nominal_atomic_percent": {"Ge": 22.22, "Sb": 22.22, "Se": 55.56}, "how_its_cells_were_made": "A learned potential (a NEP) cooled 6 melts of about 99 atoms (starting temperature 1200 K) at 0.7 K/ps, under 0.3 GPa, and another, PET-MAD, annealed them. VASP, in r²SCAN+rVV10 without spin, then relaxed each glass's atoms and volume at 0 K. The melts were cooled under a load, which was chosen to bring six trial glasses near their measured densities. So fast a quench leaves more disorder than a real glass has, and the composition may really crystallise or unmix.", "cell": "Number 6 of 6. One cell's values scatter about the glass's.", "atoms_in_the_cell": {"Ge": 22, "Sb": 22, "Se": 55}, "structure": {"method": "A learned potential's quench, last relaxed in r²SCAN+rVV10 by our DFT code.", "cubic_cell_side_angstrom": 14.266, "positions_angstrom": {"Ge": [[6.91, 11.29, 3.15], [9.73, 4.66, 5.74], [0.67, 6.78, 8.36], [10.45, 6.59, 8.88], [7.7, 8.92, 9.29], [0.23, 2.32, 6.0], [13.35, 8.87, 10.97], [12.0, 7.26, 3.92], [10.3, 5.78, 0.06], [7.8, 3.06, 5.8], [6.64, 13.94, 5.68], [6.02, 10.58, 6.67], [4.01, 12.89, 7.83], [10.16, 8.01, 6.95], [4.62, 3.31, 13.11], [12.1, 0.21, 4.37], [1.76, 5.4, 5.22], [12.03, 12.57, 11.59], [0.06, 7.95, 3.29], [11.83, 0.37, 8.28], [4.05, 6.98, 13.49], [5.21, 4.46, 11.04]], "Sb": [[11.98, 8.92, 0.31], [5.04, 13.12, 0.51], [8.57, 12.53, 10.67], [5.42, 1.95, 8.44], [8.01, 1.73, 12.28], [3.46, 4.03, 9.02], [4.37, 8.05, 3.1], [8.19, 8.21, 1.7], [13.88, 11.35, 3.98], [9.85, 0.59, 1.12], [11.66, 2.52, 14.14], [12.67, 1.07, 11.87], [12.93, 11.5, 7.97], [4.42, 11.28, 11.21], [11.4, 4.48, 3.56], [13.86, 13.74, 0.06], [1.59, 7.84, 12.77], [2.78, 1.33, 12.87], [4.69, 3.71, 3.09], [0.02, 3.74, 11.35], [1.85, 0.06, 3.9], [3.12, 8.72, 10.45]], "Se": [[2.99, 3.38, 5.11], [2.84, 12.88, 9.9], [5.76, 5.96, 3.79], [13.87, 4.76, 5.96], [10.27, 1.71, 3.47], [1.29, 12.38, 2.27], [13.89, 13.71, 9.04], [6.39, 12.75, 8.12], [5.59, 6.76, 11.67], [1.11, 9.41, 4.86], [9.15, 7.68, 13.53], [12.26, 8.52, 6.02], [9.92, 12.52, 12.9], [12.57, 6.38, 0.43], [3.57, 11.11, 6.38], [3.37, 0.8, 1.16], [3.26, 11.68, 13.51], [5.3, 8.47, 0.65], [3.65, 4.91, 0.31], [5.55, 8.79, 8.35], [8.35, 1.06, 6.92], [11.76, 13.12, 1.5], [8.37, 12.5, 4.51], [8.68, 6.8, 5.56], [4.68, 12.08, 2.88], [6.59, 2.59, 14.24], [0.83, 9.25, 9.11], [6.83, 2.35, 3.72], [12.24, 6.72, 10.44], [9.03, 9.97, 7.59], [13.81, 11.6, 12.94], [10.77, 9.03, 2.7], [8.0, 10.77, 1.1], [12.01, 1.87, 6.42], [1.59, 6.12, 2.93], [14.05, 1.71, 3.49], [6.52, 13.95, 11.59], [10.69, 4.42, 7.94], [7.33, 3.47, 10.44], [8.35, 6.74, 9.94], [0.1, 9.34, 1.34], [6.05, 4.06, 7.06], [9.29, 4.98, 2.06], [10.63, 1.33, 10.09], [3.54, 0.75, 6.91], [6.53, 9.14, 4.2], [11.63, 10.43, 10.03], [1.72, 2.29, 10.0], [0.56, 13.0, 5.78], [10.76, 12.79, 7.29], [0.87, 2.89, 13.69], [2.64, 6.97, 6.73], [10.25, 4.12, 12.64], [1.7, 5.92, 10.95], [7.81, 10.12, 11.34]]}}, "density": {"method": "The volume that VASP's r²SCAN+rVV10 gave after the learned potential's quench.", "known_error": "It was about 4% under the measured density in 32 chalcogenide glasses and films.", "g_per_cm3": 4.93}, "thermal_conductivity": {"method": "Calculated by the harmonic theory of Allen and Feldman, in r²SCAN+rVV10 without spin, by our plane-wave PAW DFT code. That relaxed the cell's atoms again at its volume, to 0.003 eV/Å, and found its force constants by perturbation theory, at 300 eV and Γ. They were interpolated to 4×4×4 wavevectors, with the long-ranged forces of the Born charges. A mode's diffusivity sums its couplings to the others by the heat flux, and we gave that sum's delta function a Gaussian's standard deviation of 0.37 meV, which is four spacings of the lower half of the modes. The modes have Bose–Einstein statistics, and the structure is frozen at every temperature. Anharmonicity, the long free paths of sound waves, any electrons' heat and a film's interfaces are left out.", "known_error": "It usually reads low, and it failed its check on changes. For about 35 chalcogenide glasses and films at room temperature, it gave a median of about 0.75 of the measured value, and 0.6 to 1.15 for eight in ten. Most bulk selenides read about 0.7, as did Ge₂Sb₂Te₅, the best-measured film, while one laboratory's films and two Te-rich glasses mostly read high. It followed the changes among bulk Ge–Ga–Se glasses, but among like tellurides it did worse than assuming none. Other temperatures are unchecked, and many such glasses soften or crystallise below 600 K.", "at_300_k_w_per_m_k": 0.168, "along_x_y_and_z_at_300_k_w_per_m_k": [0.146, 0.191, 0.167], "by_temperature_w_per_m_k": {"100 K": 0.151, "150 K": 0.161, "200 K": 0.165, "250 K": 0.167, "300 K": 0.168, "400 K": 0.169, "500 K": 0.169, "600 K": 0.17}}, "dielectric_response": {"method": "Perturbation theory in r²SCAN+rVV10 by our DFT code, on one shifted k-point, with the ions' part from the harmonic modes at Γ. One soft mode can dominate that part in a cell.", "known_error": "These weren't checked against measurements, and defect levels in a quenched cell's gap can inflate them. In 99 chalcogenide cells the electronic constant was a median 6% above that of a method in VASP, and the static one 9%.", "electronic_dielectric_constant": 10.5, "static_dielectric_constant": 20.8, "mean_born_charges_e": {"Ge": 2.21, "Sb": 2.39, "Se": -1.84}}, "run_times": ["r²SCAN+rVV10 relaxation, perturbation theory with a field and Allen–Feldman sums in our DFT code (99 atoms): 1,010 s on 16 vCPUs (AMD EPYC)."]}